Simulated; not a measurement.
{"formula": "Ta4S9Br8", "space_group": "I4mm", "property": "band gap", "method": {"name": "HSE06, without phonons or spin–orbit coupling, but for the values that name the coupling", "program": "dft", "known_error": ""}, "notes": ["HSE06's band edges were sought on its k-mesh, at points where the ground state's bands lie at or near their edges, and where its own levels pointed to a narrower gap. So a place that symmetry doesn't fix is usually taken from those bands, and is only rough.", "The change that spin–orbit coupling makes to the gap is from HSE06 made self-consistent with it.", "Coordinates of k are in the reciprocal axes of the conventional cell."], "values": {"band_gap_eV": 1.81, "gap_type": "indirect", "valence_top_at": "near k = (0, 0, 0.4)", "conduction_bottom_at": "zone-boundary point k = (0.5, 0, 0.5)", "least_direct_gap_eV": 1.87, "least_direct_gap_at": "near k = (0.23, 0, 0.42)", "band_gap_with_spin_orbit_eV": 1.8, "least_direct_gap_with_spin_orbit_eV": 1.85}, "structure": {"cell": {"a": 12.779, "c": 6.946}, "sites": [["Ta", "8d", 0.1828, 0, 0], ["S", "2a", 0, 0, 0.1113], ["S", "8c", 0.1348, 0.1348, 0.7552], ["S", "8c", 0.197, 0.197, 0.0042], ["Br", "8d", 0.2334, 0, 0.346], ["Br", "8d", 0.3604, 0, 0.8552]], "relaxed_in": "r²SCAN+rVV10", "starting_structure": "a measured one from the Crystallography Open Database"}, "ground_state": {"method": "r²SCAN+rVV10", "program": "dft", "energy_above_hull_meV_per_atom": 3, "band_gap_eV": 1.36, "band_gap_with_spin_orbit_eV": 1.35, "magnetic_order": "none"}, "notes_on_the_results": {"notes": ["At their nearest, the two edges' k-points lie 0.26 Å⁻¹ apart."]}, "run_times": {"this_property": ["HSE06 single point with band energies (21 atoms, 45 k-points, bands at 6 k-points): 86 s on 32 vCPUs (Intel Xeon).", "HSE06 single point with band energies (21 atoms, 3×3×3 k-mesh, bands at 4 k-points): 40 s on 16 vCPUs (AMD EPYC).", "HSE06+SOC single point with band energies (21 atoms, 3×3×3 k-mesh, bands at 4 k-points): 4.0 min on 32 vCPUs (AMD EPYC).", "Together these used 3.0 vCPU-hours."]}}